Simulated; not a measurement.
{"formula": "Hf2CuZn16", "space_group": "R3m", "property": "electric field gradients and quadrupole couplings", "method": {"name": "r²SCAN", "program": "dft", "known_error": "In our tests on 74 crystals, 83 quadrupole couplings of various elements lay typically 10% from the measured ones, and within 25% four times in five, though small ones can be far off."}, "notes": ["The gradients are for atoms at rest. Vzz is the tensor's principal value of largest size. A coupling is the size of eQVzz/h, for the isotope's tabulated quadrupole moment Q (Stone, IAEA, INDC(NDS)-0833, 2021). A site's number counts its element's sites in the structure's order.", "Spin–orbit coupling is left out, which can move the gradients at and beside Hf. In our tests it moved some heavy elements' by next to nothing, and Bi's in Bi₂Se₃ by over half."], "caution": "Some of these results are doubtful; see the notes after them.", "structure": {"cell": {"a": 8.634, "c": 12.735}, "sites": [["Hf", "3a", 0, 0, 0], ["Hf", "3a", 0, 0, 0.3352], ["Cu", "3a", 0, 0, 0.5655], ["Zn", "3a", 0, 0, 0.7668], ["Zn", "9b", 0.1623, 0.8377, 0.15], ["Zn", "9b", 0.1639, 0.8361, 0.4995], ["Zn", "9b", 0.1728, 0.8272, 0.8498], ["Zn", "18c", 0.0341, 0.3674, 0.3326]], "relaxed_in": "r²SCAN", "starting_structure": "a calculated one from the Alexandria database"}, "values": {"sites": {"Hf1": {"Vzz_1e21_V_per_m2": 2.87, "asymmetry": 0.0, "isotope": "177Hf", "quadrupole_coupling_size_MHz": 234, "highest_NQR_line_MHz": 50.1}, "Hf2": {"Vzz_1e21_V_per_m2": 1.29, "asymmetry": 0.0, "isotope": "177Hf", "quadrupole_coupling_size_MHz": 105, "highest_NQR_line_MHz": 22.5}, "Cu": {"Vzz_1e21_V_per_m2": -1.6, "asymmetry": 0.0, "Vzz_axis": "along c (towards a neighbouring Zn)", "isotope": "63Cu", "quadrupole_coupling_size_MHz": 8.48, "highest_NQR_line_MHz": 4.24}, "Zn1": {"Vzz_1e21_V_per_m2": -3.81, "asymmetry": 0.0, "isotope": "67Zn", "quadrupole_coupling_size_MHz": 11.2, "highest_NQR_line_MHz": 3.37}, "Zn2": {"Vzz_1e21_V_per_m2": 2.2, "asymmetry": 0.12, "isotope": "67Zn", "quadrupole_coupling_size_MHz": 6.5, "highest_NQR_line_MHz": 1.95}, "Zn3": {"Vzz_1e21_V_per_m2": null}, "Zn4": {"Vzz_1e21_V_per_m2": 1.78, "asymmetry": 0.63, "isotope": "67Zn", "quadrupole_coupling_size_MHz": 5.26, "highest_NQR_line_MHz": 1.48}, "Zn5": {"Vzz_1e21_V_per_m2": -2.94, "asymmetry": 0.54, "isotope": "67Zn", "quadrupole_coupling_size_MHz": 8.66, "highest_NQR_line_MHz": 2.47}}}, "ground_state": {"method": "r²SCAN", "program": "dft", "energy_above_hull_meV_per_atom": 23, "magnetic_order": "none"}, "notes_on_the_results": {"notes": ["In 10²¹ V/m², Vzz comes out as −0.33 (asymmetry 0.36) at Zn3. That isn't given as a value, since it changes much with the k-points.", "By Löwdin's projections, Cu's d orbitals hold 9.80 electrons, and dxy + dx²−y² − (dxz + dyz)/2 − dz² is +0.01, with z along the axis of Vzz. These counts move charge from anions to cations, so they compare only between sites with like neighbours, and to about 0.03 electron. A positive imbalance makes Vzz more positive, but uneven p orbitals, which aren't counted, often outweigh it.", "At Hf1, Hf2, Zn1, Zn2, Zn4 and Zn5, a coarser mesh of k-points may change the gradient by up to a quarter, or by 0.04 × 10²¹ V/m² where it is small."]}, "run_times": {"this_property": ["r²SCAN single point with electric field gradients, 2 runs (19 atoms): 25 s (400 k-points) and 82 s (864 k-points) on 16 vCPUs.", "r²SCAN single point (19 atoms, 400 k-points): 31 s on 16 vCPUs (AMD EPYC).", "Together these used 37 vCPU-minutes."]}}